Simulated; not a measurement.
{"formula": "TbBS3", "space_group": "Pna2_1", "property": "effective masses", "method": {"name": "r²SCAN without spin–orbit coupling or phonons, as the bare bands' conductivity masses, averaged over each edge's carriers at 300 K", "program": "Our DFT code and BoltzTraP2 26.3.1", "known_error": "We have no test with 4f electrons in the core, and in our tests against HSE06 with spin–orbit coupling, r²SCAN's mean masses were 8% off for the electrons of 12 semiconductors and 13% off for the holes of nine, which were mostly too light."}, "notes": ["A carrier's mass is the harmonic mean over directions.", "The distance to the next band is the least at one k-point, among the states within 0.1 eV of the edge.", "Real 4f levels, which are left out, can lie within the gap, and then take the place of a band edge.", "Spin–orbit coupling splits a degenerate valence top, and can make the holes' density-of-states mass lighter.", "Coordinates of k are in the reciprocal axes of the conventional cell.", "The remaining notes are on the crystal's structure and ground state.", "Tb is calculated as trivalent, with its 4f electrons held in the core, so their moment and levels are left out. Its PAW file is pslibrary's, regenerated with an added f projector that was set by agreement with VASP.", "The gap in r²SCAN is usually too narrow, but the 4f levels that are left out, above all Pr's and Tb's, can really lie inside a wide gap, and make the real one narrower still."], "values": {"electron_mass_mₑ": 2.2, "electron_masses_by_direction_mₑ": {"along a": 1.9, "along b": 2.1, "along c": 2.9}, "electron_density_of_states_mass_mₑ": 7.6, "effective_density_of_conduction_states_at_300_K_per_cm3": 5.2e+20, "conduction_bottom_at": "near k = (0.28, 0.31, 0.04)", "distance_to_the_next_conduction_band_eV": 0.0, "hole_mass_mₑ": 2.3, "hole_masses_by_direction_mₑ": {"along c": 1.3, "along a": 3.3, "along b": 4.5}, "hole_density_of_states_mass_mₑ": 6.9, "effective_density_of_valence_states_at_300_K_per_cm3": 4.5e+20, "valence_top_at": "zone-boundary point k = (0, 0.5, 0.5)", "distance_to_the_next_valence_band_eV": 0.0}, "structure": {"cell": {"a": 7.192, "b": 6.145, "c": 8.729}, "sites": [["Tb", "4a", 0.1213, 0.0535, 0], ["B", "4a", 0.1419, 0.6022, 0.1679], ["S", "4a", 0.0088, 0.373, 0.5041], ["S", "4a", 0.1746, 0.8274, 0.3014], ["S", "4a", 0.2079, 0.8656, 0.6955]], "relaxed_in": "r²SCAN", "starting_structure": "a measured one from the Crystallography Open Database"}, "ground_state": {"method": "r²SCAN", "program": "our DFT code", "energy_above_hull_meV_per_atom": 15, "magnetic_order_without_4f_moments": "none"}, "notes_on_the_results": {"notes": ["Two bands meet at the valence top."]}, "run_times": {"this_property": ["Our DFT code, r²SCAN single point with band energies, 6 runs (20 atoms, 24 k-points): from 14 s (bands at 36 k-points) to 46 s (bands at 320 k-points) on 16 vCPUs (AMD EPYC), summing to 3.4 min.", "Our DFT code, r²SCAN single point with band energies (20 atoms, 24 k-points, bands at 2 k-points): 17 s on 4 vCPUs (AMD EPYC).", "BoltzTraP2, band interpolation and Boltzmann transport (20 atoms, 8 bands, 700 irreducible k-points): 16 s on 4 vCPUs (Intel Xeon).", "Together these used 56 vCPU-minutes."]}}